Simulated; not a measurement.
{"formula": "LaRuIrP2", "space_group": "P4/nmm", "property": "optical response and colour of a metal", "method": {"name": "r²SCAN", "program": "dft", "known_error": "In our tests on 21 metals, its reflectance near 633 nm missed the measured one by 4 percentage points in the median, but by 19 to 28 in copper, TiN and AuAl₂, and in an earlier test by 38 in VN."}, "notes": ["The spectrum is that of independent particles, without local fields or spin–orbit coupling. The free electrons' damping isn't calculated, but taken as 0.1 eV. The transitions between bands are smeared by 0.1 eV, and their lifetimes, which would smooth peaks and dips, are left out.", "A reflectance is a flat surface's at normal incidence, and the colour is that of its mirror reflection in daylight. They and ε are means over polarisations. The film is free-standing and has that mean ε, and the sunlight is AM1.5G. The sphere is far smaller than the wavelength, and a value for a range is a mean over photon energy. The dip is the lowest clear local minimum from 390 to 750 nm, and its place is only rough.", "r²SCAN misplaces the f levels of La, so the transitions from or to them are unreliable.", "The lowest plasmon is taken as the first energy at which ε₁ rises through zero with an ε₂ under 2, or under 5 if that zero is sharp. The strongest peak of energy loss can lie far higher. Over 8 eV ε₁ often grazes zero, so the plasmon can be many eV wide, and another zero could have counted. Its energy hasn't been tested against measurement."], "values": {"unscreened_plasma_energy_of_free_electrons_eV": 3.67, "least_unscreened_plasma_energy_over_polarisations_eV": 2.21, "polarisation_of_plasmon_and_onset": "across c", "lowest_plasmon_eV": 18.51, "interband_onset_eV": null, "reflectance_percent": {"450 nm": 44, "550 nm": 42, "633 nm": 42, "650 nm": 43}, "permittivity_at_633_nm": {"ε1": 4.5, "ε2": 13}, "dip_in_reflectance": {"wavelength_nm": 600, "reflectance_percent": 39}, "interband_ε2": {"0.5 eV": 32, "0.75 eV": 22, "1 eV": 24, "1.25 eV": 20, "1.5 eV": 18, "2 eV": 12, "3 eV": 15, "5 eV": 9.5}, "colour_CIELAB": {"L*": 71, "a*": -2, "b*": -2, "C*": 3}, "sunlight_absorbed_by_an_opaque_piece_percent": 51, "daylight_through_a_10_nm_film_percent": 31, "width_of_hyperbolic_range_eV": 0.0, "absorption_of_a_small_sphere_in_water_um2_per_um3": {"400 to 700 nm": 13, "700 to 1350 nm": 6.6}, "mean_interband_ε2_from_800_to_2500_nm": 22}, "structure": {"origin_choice": 2, "cell": {"a": 4.23, "c": 9.491}, "sites": [["La", "2c", 0.25, 0.25, 0.2603], ["Ru", "2a", 0.75, 0.25, 0], ["Ir", "2c", 0.25, 0.25, 0.6115], ["P", "2b", 0.75, 0.25, 0.5], ["P", "2c", 0.25, 0.25, 0.8766]], "relaxed_in": "r²SCAN", "starting_structure": "a calculated one from the Open Quantum Materials Database"}, "ground_state": {"method": "r²SCAN", "program": "dft", "energy_above_hull_meV_per_atom": 0, "magnetic_order": "none"}, "notes_on_the_results": {"notes": ["The free electrons' plasma energy is 3.67 eV (4.2 across c and 2.2 along c). The plasmon is given for light polarised across c, where the crystal conducts best. That polarisation's ε₁ first rises through zero at 1.03 eV, but with an ε₂ of 17 that is too damped to count as a plasmon. The lowest zero that is sharp, or has little loss, is the plasmon at 18.51 eV.", "Up to 8 eV, the mean ε₂ of the transitions between bands has a local peak of 15 at 2.4 eV. For light polarised across c, the ε₂ of the transitions between bands is already over 1 at 0.3 eV, the lowest energy that is looked at, so no onset is given. A clear window, in which it stays under 1 just above the plasmon, is looked for only where the plasmon lies under 5 eV.", "At 633 nm, depending on the polarisation, it reflects 43% across c and 39% along c, a contrast of 4 points.", "Between 0.5 and 5 eV, a small sphere of it in water absorbs with its most prominent peak at 1.99 eV, where its cross-section for each volume is 12 μm² per μm³ and ε is 4.0 + 13i for the polarisation that absorbs most. By 5 eV that cross-section has risen further, to 37. The sphere's plasmon needs ε₁ near −3.5 and a small ε₂.", "From 0.33 eV to 1.02 eV, ε₁ is negative for one polarisation and positive for another, and that is the widest of several such stretches. But to count as hyperbolic it has to be larger in size than ε₂ in both, and no such range is 0.05 eV wide. Within that stretch it comes nearest at 0.68 eV, where ε is −25 + 23i across c and 25 + 33i along c."]}, "run_times": {"this_property": ["r²SCAN single point with independent-particle optics (10 atoms, 384 k-points, 95 empty bands, k·p interpolation between the k-points): 24 min on 4 vCPUs (AMD EPYC)."]}}